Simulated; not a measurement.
{"title": "Diffusion of Be through NiAl, by Al vacancies", "series": ["Be in intermetallic compounds, on a host atom's site", "Guests in NiAl, on the Al site"], "method": "Plane-wave PAW DFT in our DFT code, in a neutral periodic cell of the ideal crystal, of fixed size, at 0 K, with no zero-point energy or spin–orbit coupling. The learned potential PET-OMat-S 1.0 proposed starting structures, and gives none of the values. r²SCAN relaxed them with quicker settings: a 2×2×2 k-mesh, a smearing of 0.2 eV, coarser grids, larger cores for a host's late metals, and plane waves that fade out around 390 eV. r²SCAN's energies are single points at those structures, on a 6×6×6 mesh (interpolated from a coarser one) with that cutoff at 510 eV and a search for lower electronic and magnetic states, and are extrapolated from a smearing of 0.1 eV to none. PBEsol, RPBE and optB86b-vdW gave single points on the coarse mesh, with spin only where r²SCAN has moments and with those structures stretched to each one's own lattice, and take r²SCAN's correction for the mesh.", "search": "The potential found 12 forms and tried 52 paths between them. r²SCAN then made 18 relaxations, screened the saddles that could matter by single points, and made 4 climbing-image elastic bands, from bent starts. No saddle's vibrations were calculated. The search allows one vacancy, within 5.2 Å of the guest, and at most one host atom on a wrong site, so it leaves out clusters of vacancies. This is diffusion through the perfect lattice, while in a real film grain boundaries are often much faster.", "definitions": "The migration barrier is the highest saddle of the lowest path found on which the guest can travel without end, over the defect's lowest form. The pair has to travel as a whole, so the vacancy must also get round the guest, or leave it and come back. A binding energy is positive where the two attract. The activation energies are the highest saddle over the lone guest on its site, with and without the cost of making the vacancy, and hold at low temperature while few guests are paired. But where a vacancy costs less than the binding energy, most guests on these sites are paired in equilibrium, so the one with equilibrium vacancies counts from the pair, and equals the migration barrier. Clusters aren't allowed for. A guest that prefers another sort of site has to pay that difference too. A removed host atom goes to a reservoir at either of two limits. Each is where the host meets that pure element (face-centred cubic Ni; face-centred cubic Al) or, if that comes first, where the other element's vacancies cost nothing. Each method has its own limits, which are named as in r²SCAN. These are outer bounds, which ignore antisites, the host's other compounds and any that the guest would form. A relaxation volume is by how much the defect would swell a free crystal, and directions are on the conventional cell's three axes.", "known_errors": "Against measurements, the main method's activation energies with equilibrium vacancies, taken at a pure element's chemical potential or midway between the two and not at these records' narrower limits, were 51% off on average (2.25 eV, and at worst 101% too high, for Mo in MoSi₂) for 10 cases in TiC, ZrC, NbC, NiAl, MoSi₂, TiSi₂, CoSi₂ and TiN, and 9 were too high. That misses our mark for the values. The other functionals erred alike. The cell's size and the search's limits explain a part. The rest, which wasn't tested, is probably that real samples are off stoichiometry, and diffuse by clusters of defects or along boundaries. So diffusion in a real film may be many decades faster. The barrier wasn't checked apart from the other terms. In tests, a final mesh 1.6 times as dense moved 9 barriers by 0.01 eV on average (0.4% of their size, and 0.03 eV at most), and 21 vacancies' formation energies by 0.03 eV on average (1.4% of their size, and 0.13 eV at most). Cells of twice the size moved 14 barriers by 0.09 eV on average (3.0% of their size, and 0.39 eV at most), and 12 vacancies' formation energies by 0.07 eV on average (2.3% of their size, and 0.29 eV at most). VASP in our DFT code's place moved 7 barriers by 0.01 eV on average (0.3% of their size, and 0.02 eV at most), and 4 vacancies' formation energies by 0.01 eV on average (0.3% of their size, and 0.02 eV at most). The search can miss a lower path or form. Of 53 routes that a test searched again, twice as hard and with other potentials, 4 ended with a saddle or a resting form over 0.1 eV lower, and 2 with one that much higher, by up to 23% of the barrier. Binding energies are less sure in proportion. The denser mesh moved 7 of them by 0.03 eV on average (9% of their size, and 0.06 eV at most), and the larger cells moved 10 by 0.04 eV (10%, and 0.14 eV at most).", "doubts": ["Some of these results are doubtful; see the notes after them."], "host": {"name": "NiAl", "structure": "CsCl type", "space_group": "Pm-3m (221)", "r²SCAN lattice constants, Å": [2.864, 2.864, 2.864], "r²SCAN bulk modulus, GPa": 176, "supercell": "108 sites, at least 12.15 Å from their images", "formation energy, eV per atom": {"r²SCAN": -0.67, "PBEsol": -0.67, "RPBE": -0.64, "optB86b-vdW": -0.66}, "r²SCAN mean Bader charges, e": {"Ni": -1.94, "Al": 1.94}, "r²SCAN chemical potentials, in eV from the pure elements'": {"Ni-rich": {"Ni": 0.0, "Al": -1.35}, "Al-rich (where Ni vacancies cost nothing)": {"Ni": -1.06, "Al": -0.29}}}, "values": {"migration barrier, eV": {"r²SCAN": 2.12, "PBEsol": 2.03, "RPBE": 1.77, "optB86b-vdW": 1.85}, "vacancy's formation energy, eV": {"against pure Al": {"r²SCAN": 2.3, "PBEsol": 2.22, "RPBE": 2.09, "optB86b-vdW": 2.13}, "Ni-rich": {"r²SCAN": 0.96, "PBEsol": 0.88, "RPBE": 0.81, "optB86b-vdW": 0.82}, "Al-rich (where Ni vacancies cost nothing)": {"r²SCAN": 2.01, "PBEsol": 2.0, "RPBE": 1.86, "optB86b-vdW": 1.88}}, "activation energy with equilibrium vacancies, eV": {"Ni-rich": {"r²SCAN": 3.07, "PBEsol": 2.9, "RPBE": 2.57, "optB86b-vdW": 2.66}, "Al-rich (where Ni vacancies cost nothing)": {"r²SCAN": 4.12, "PBEsol": 4.02, "RPBE": 3.61, "optB86b-vdW": 3.72}}, "the lone vacancy": "It rebuilds itself, which gains 0.47 eV in r²SCAN with the quicker settings. Empty or shared site: Ni. An atom of Ni stands on a site of Al.", "binding energy of the lowest pair, eV": {"r²SCAN": 0.01, "PBEsol": 0.01, "RPBE": 0.01, "optB86b-vdW": 0.01}, "activation energy at a fixed concentration of vacancies, eV": {"r²SCAN": 2.11, "PBEsol": 2.02, "RPBE": 1.76, "optB86b-vdW": 1.84}, "the path's highest hop that moves the guest": {"in which": "the guest moves 2.91 Å", "its top over the lowest pair, eV": {"r²SCAN": 1.84, "PBEsol": 1.9, "RPBE": 1.61, "optB86b-vdW": 1.7}}, "directions": "That barrier is for travel in all three dimensions.", "agreement": "r²SCAN, PBEsol, RPBE and optB86b-vdW put the migration barrier from 1.77 to 2.12 eV, a spread of 17% of r²SCAN's value."}, "rates": {"about": "Each is log₁₀ of a rate in s⁻¹, as ν exp(−E/kT) with that functional's energy. ν is 6.1 THz, the frequency in a sine-shaped well of the limiting hop's r²SCAN height, length and mass. That leaves out the entropy and the number of equivalent hops, which can add two or more decades, and an error of 0.1 eV is 0.75 decades at 400 °C.", "one pair's passages over the highest saddle": {"100 °C": {"r²SCAN": -15.8, "PBEsol": -14.7, "RPBE": -11.1, "optB86b-vdW": -12.3}, "400 °C": {"r²SCAN": -3.1, "PBEsol": -2.4, "RPBE": -0.5, "optB86b-vdW": -1.1}, "800 °C": {"r²SCAN": 2.8, "PBEsol": 3.2, "RPBE": 4.5, "optB86b-vdW": 4.1}}}, "the lowest form, in r²SCAN": {"form": "The guest is on a site of Al, 0.01 Å from its centre. Empty or shared site: Ni (4.8 Å from the guest). An atom of Ni (4.9 Å from the guest) stands on a site of Al.", "guest's nearest atoms' distances, Å": {"Ni": [2.33, 2.4, 2.4, 2.4, 2.41, 2.42, 2.43, 2.43], "Al": [2.84, 2.85, 2.85, 2.87, 2.87, 2.88]}, "guest's Bader charge, e": 1.44, "guest's Bader volume, Å³": 2.9, "guest's moment, μB": 0.0, "relaxation volume, Å³": -11.7, "atoms around the guest (x y z from it, Å)": "Ni -1.32 1.35 1.36; Ni 1.38 -1.39 -1.39; Ni 1.38 -1.38 1.40; Ni 1.38 1.40 -1.38; Ni -1.40 -1.38 -1.39; Ni 1.38 1.40 1.40; Ni -1.42 -1.37 1.41; Ni -1.42 1.42 -1.37; Al -0.01 0.02 -2.84; Al -0.01 -2.85 0.01; Al 2.85 0.01 0.01; Al 0.00 0.00 2.87; Al 0.00 2.87 0.00; Al -2.88 0.02 0.02"}, "the highest saddle, in r²SCAN": {"on a hop in which": "an atom of Al moves 2.8 Å", "that atom's nearest atoms' distances, Å": {"Ni": [2.27, 2.27, 2.28, 2.28]}, "guest's nearest atoms' distances, Å": {"Ni": [2.36, 2.37, 2.4, 2.4, 2.4, 2.41, 2.41, 2.42], "Al": [2.8, 2.84, 2.84, 2.87, 2.88]}, "guest's Bader charge, e": 1.43, "guest's Bader volume, Å³": 3.0, "guest's moment, μB": 0.0, "relaxation volume, Å³": -5.5, "atoms around the guest (x y z from it, Å)": "Ni -1.26 1.36 -1.46; Ni -1.27 1.36 1.46; Ni 1.35 -1.42 1.38; Ni 1.35 -1.42 -1.39; Ni -1.46 -1.34 -1.35; Ni -1.47 -1.34 1.35; Ni 1.38 1.39 1.41; Ni 1.38 1.39 -1.41; Al 2.80 -0.01 0.00; Al -0.05 2.84 0.00; Al -0.08 -2.84 0.00; Al -0.03 -0.05 2.87; Al -0.03 -0.05 -2.88; Al -3.01 1.43 -0.01"}, "path": {"about": "Energies here are r²SCAN's with the quicker settings, over form A, which is the lowest with the final ones. These hops can be repeated without end, and each round advances the guest by 1.65 Å along [1 1 -1] on average.", "forms": {"A": {"energy, eV": 0.0, "form": "The guest is on a site of Al, 0.01 Å from its centre. Empty or shared site: Ni (4.8 Å from the guest). An atom of Ni (4.9 Å from the guest) stands on a site of Al."}, "B": {"energy, eV": 0.5, "form": "The guest is on a site of Al, 0.01 Å from its centre. Empty site: Al (5.0 Å from the guest)."}, "C": {"energy, eV": 0.49, "form": "The guest is on a site of Al, 0.01 Å from its centre. Empty site: Al (4.0 Å from the guest)."}, "D": {"energy, eV": 0.52, "form": "The guest is on a site of Al, 0.02 Å from its centre. Empty site: Al (2.9 Å from the guest)."}}, "hops": [{"from": "A", "to": "B", "in which": "an atom of Ni moves 2.35 Å", "top, eV": 1.02}, {"from": "B", "to": "C", "in which": "an atom of Al moves 2.78 Å", "top, eV": 1.89}, {"from": "C", "to": "D", "in which": "an atom of Al moves 2.8 Å", "top, eV": 2.09}, {"from": "D", "to": "D", "in which": "the guest moves 2.91 Å", "top, eV": 1.82}, {"from": "D", "to": "C", "in which": "an atom of Al moves 2.8 Å", "top, eV": 2.09}, {"from": "C", "to": "B", "in which": "an atom of Al moves 2.78 Å", "top, eV": 1.89}, {"from": "B", "to": "A", "in which": "an atom of Ni moves 2.35 Å", "top, eV": 1.02}]}, "notes_on_the_results": {"doubts": ["A host atom's hop limits the path, and atoms can take wrong sites well under its top. Cycles with two host atoms on wrong sites weren't tried, so the barrier is an upper bound."]}, "run_times": ["r²SCAN relaxation of the perfect supercell, in our DFT code (108 atoms): 32 s on 16 vCPUs (AMD EPYC).", "r²SCAN single points at the full cutoff, on the fine mesh with a search for lower electronic states, and on the coarse mesh, in our DFT code, 2 runs (107 to 108 atoms): 1,017 to 1,209 s each on 16 vCPUs (AMD EPYC).", "single points in PBEsol, RPBE, optB86b-vdW, in our DFT code, 2 runs (107 to 108 atoms): 93 to 97 s each on 8 vCPUs (AMD EPYC).", "relaxations of a reference crystal or molecule in each functional, in our DFT code, 8 runs (1 to 2 atoms): 6 to 23 s each on 8 vCPUs (AMD EPYC, Intel Xeon).", "a search for forms and paths with the learned potential PET-OMat-S 1.0, which only proposes structures (107 atoms): 545 s on 8 vCPUs (Intel Xeon).", "a stretch of the search for the lowest path, which is many r²SCAN relaxations and elastic bands, in our DFT code (107 atoms): 85 s on one H100.", "r²SCAN single points at the full cutoff, on the fine mesh with a search for lower electronic states, and on the coarse mesh, in our DFT code, 6 runs (107 to 108 atoms): 45 to 53 s each on one H100.", "single points in PBEsol, RPBE, optB86b-vdW, in our DFT code, 2 runs (107 to 108 atoms): 14 to 28 s each on one H100.", "a search for single sites' forms with the learned potential PET-OMat-S 1.0, which only proposes structures, 2 runs (107 to 108 atoms): 50 to 195 s each on 4 vCPUs (AMD EPYC, Intel Xeon).", "r²SCAN relaxations of one site, in our DFT code, 2 runs (107 to 108 atoms): 54 to 57 s each on 8 vCPUs (AMD EPYC)."]}